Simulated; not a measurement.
{"formula": "ScRuRhGa", "space_group": "Pmmm", "property": "Mössbauer parameters", "of": {"nucleus": "99Ru"}, "method": {"name": "r²SCAN", "program": "dft", "known_error": "In our tests its isomer shifts missed 11 measured ones by 0.06 mm/s on average, of a range of 1.9."}, "notes": ["The parameters are for atoms at rest. Velocities are for the γ ray of 89.4 keV. The coupling is eQVzz, for the excited level's tabulated quadrupole moment Q of +231 mb (Stone, IAEA, INDC(NDS)-0833, 2021).", "The isomer shift is against Ru metal, from the density at the nucleus by a straight line that is fitted to the measured shifts of 11 sites. Four of those are complex ions, which we calculated in salts of our own choice. We haven't compared this nucleus's calculated couplings with measured ones."], "values": {"sites": {"Ru": {"isomer_shift_mm_per_s": -0.45, "quadrupole_coupling_mm_per_s": 0.25, "Vzz_1e21_V_per_m2": 3.27, "asymmetry": 0.73, "Vzz_axis": "along c"}}}, "structure": {"cell": {"a": 3.188, "b": 4.273, "c": 4.326}, "sites": [["Sc", "1a", 0, 0, 0], ["Ru", "1d", 0.5, 0, 0.5], ["Rh", "1f", 0.5, 0.5, 0], ["Ga", "1g", 0, 0.5, 0.5]], "relaxed_in": "r²SCAN", "starting_structure": "a calculated one from the Alexandria database"}, "ground_state": {"method": "r²SCAN", "program": "dft", "energy_above_hull_meV_per_atom": 0, "magnetic_order": "none"}, "notes_on_the_results": {"notes": ["By Löwdin's projections, Ru's d orbitals hold 7.57 electrons, and dxy + dx²−y² − (dxz + dyz)/2 − dz² is −0.15, with z along the axis of Vzz. These counts move charge from anions to cations, so they compare only between sites with like neighbours, and to about 0.03 electron. A positive imbalance makes Vzz more positive, but uneven p orbitals, which aren't counted, often outweigh it."]}, "run_times": {"this_property": ["r²SCAN single point with electric field gradients, 2 runs (4 atoms): 14 s (6,552 k-points) and 29 s (16,224 k-points) on 16 vCPUs (AMD EPYC).", "r²SCAN single point (4 atoms, 3,388 k-points): 32 s on 4 vCPUs (AMD EPYC).", "Together these used 14 vCPU-minutes."]}}